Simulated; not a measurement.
{"property": "energy of a planar fault", "host": "AlSb", "host_structure": "zinc-blende", "fault": "coherent twin boundary on (1 1 1)", "series": ["The coherent twin boundary on (1 1 1) in zinc-blende crystals", "Planar faults in zinc-blende AlSb"], "definition": "The energy is the excess over the perfect crystal, for each unit of the fault's area. The twin is a rotated one, which keeps the crystal's polarity.", "method": "r²SCAN, with plane waves and PAW, in a periodic cell of 40 atoms with no vacuum, and two boundaries in its 71 Å. The stacking defines the structure, so none was searched for. The atoms and the cell relaxed along the normal, keeping the threefold symmetry. The plane waves faded out smoothly about a cutoff of 300 eV, with Gaussian smearing of 0.01 eV, and energies are taken to zero width. It was relaxed on 6×6×1 k-points, and its energy is on 11×11×1. The DFT code's search for lower electronic states ran on each final structure, and included magnetic ones. HSE06, PBEsol and LDA repeated it as single points on r²SCAN's structures, at 300, 300 and 300 eV. The structures were scaled by 0.997 for PBEsol and 0.989 for LDA, which brings the pure host to that functional's own volume. HSE06 took the coarser mesh, and its energies add r²SCAN's change from that to the finer one. TASK gave band edges alone. There is no spin–orbit coupling, and no vibration or temperature. Neighbours are listed out to 3.26 Å, or to 1.22 times the nearest one's distance if that is more.", "known_errors": "Against measured intrinsic, I2 and single Shockley faults in 20 semiconductors, the median error was 10% (6 mJ/m²) in r²SCAN, 11% in HSE06, 18% in PBEsol and 29% in LDA. r²SCAN missed by a factor of 1.7 to 4.6 in ZnO, where it was low, and in GaN, InN, BeO, ZnS and ZnSe, where it was high. Other stackings' energies weren't checked. Cells half as long again moved 14 faults' energies by 1.2 mJ/m² (0.5%) on average, and at most by 9 (2.5%).", "fault_energy_mJ_per_m2": {"r2SCAN": 13.2, "HSE06": 12.3, "PBEsol": 9.2, "LDA": 9.6}, "agreement": "The methods agree on the sign. They span 4, or 36% of their mean size.", "beyond_DFT": {"about": "The random-phase approximation on r²SCAN's orbitals, in the DFT code, for unrelaxed and evenly spaced layers in a cell of 20 atoms, on 8×8×1 k-points, at 570 eV with screening to 300. The estimate adds its difference from r²SCAN there to r²SCAN's relaxed energy. On 19 measured faults such estimates had a median error of 16% (4 mJ/m²), against about 10% for r²SCAN.", "in_that_cell_mJ_per_m2": {"r2SCAN": 13.9, "RPA": 13.5}, "RPA_estimate_mJ_per_m2": 12.8}, "band_edges": {"about": "These are one-electron levels of the repeated cell, with no exciton. Each shift is from the perfect crystal's edge, aligned by the atoms' potentials midway between faults, and a narrowing over the gap means that the bands overlap. r²SCAN looked for the edges at the crystal's valleys and along lines of the plane's zone, and the other functionals took its best k-points, which are in the cell's first two reciprocal vectors. A share is a level's within 4 Å of a fault's middle, where 20% of the atoms lie. A level that the fault binds weakly or repels depends on the faults' spacing, and on the field that their steps of potential leave between them. A shift away from the gap comes from the repetition, and a lone fault has none. Against 12 measured falls of an exciton's energy at stacking faults, HSE06's narrowing had a median error of 23% (0.03 eV). It was within 15% for six of seven faults in 4H-SiC and 78% too large for the (4,1) fault, and 31 to 52% too small in GaN, ZnO and GaAs. Other boundaries' levels weren't checked. Cells half as long again moved five narrowings by 0.02 eV (14%) on average, and more than doubled 3C-SiC's, which is polar.", "HSE06": {"perfect_gap_eV": 1.767, "narrowing_eV": 0.006, "last_filled_level": {"shift_eV": 0.01, "share_near_a_fault": 0.31, "k_in_the_plane": [0.0, 0.0]}, "first_empty_level": {"shift_eV": 0.005, "share_near_a_fault": 0.3, "k_in_the_plane": [0.425, 0.0]}}, "r2SCAN": {"perfect_gap_eV": 1.503, "narrowing_eV": 0.009, "last_filled_level": {"shift_eV": 0.013, "share_near_a_fault": 0.3, "k_in_the_plane": [0.0, 0.0]}, "first_empty_level": {"shift_eV": 0.005, "share_near_a_fault": 0.3, "k_in_the_plane": [0.425, 0.0]}}, "TASK": {"perfect_gap_eV": 2.155, "narrowing_eV": -0.012, "last_filled_level": {"shift_eV": 0.012, "share_near_a_fault": 0.29, "k_in_the_plane": [0.0, 0.0]}, "first_empty_level": {"shift_eV": 0.024, "share_near_a_fault": 0.2, "k_in_the_plane": [0.444, 0.0]}}, "agreement_on_the_narrowing": "A method is within 0.01 of zero, so the sign is unsure. They span 0.021, or 233% of their mean size."}, "rise_in_an_electron's_potential_energy_across_the_fault_towards_the_cation_face_eV": {"r2SCAN": 0.003, "HSE06": 0.004, "PBEsol": 0.004, "LDA": 0.004}, "at_the_fault_r2SCAN": {"energy_for_each_cell_of_the_plane_meV": 13.6, "area_of_that_cell_ang2": 16.53, "on_the_coarser_mesh_mJ_per_m2": 13.5, "expansion_along_the_normal_ang": 0.014, "before_relaxing_mJ_per_m2": 13.7, "layers_by_cubic_or_hexagonal_stacking": "ccccchccccccccchcccc", "nearest_inequivalent_atoms": [{"element": "Al", "height_ang": -4.91, "stacking": "cubic", "neighbours_ang": "4 Sb at 2.675", "bader_charge_e": 1.84}, {"element": "Sb", "height_ang": -2.24, "stacking": "cubic", "neighbours_ang": "4 Al at 2.676", "bader_charge_e": -1.84}, {"element": "Al", "height_ang": -1.34, "stacking": "hexagonal", "neighbours_ang": "3 Sb at 2.677, 1 Sb at 2.687", "bader_charge_e": 1.83}, {"element": "Sb", "height_ang": 1.34, "stacking": "hexagonal", "neighbours_ang": "3 Al at 2.676, 1 Al at 2.687", "bader_charge_e": -1.83}, {"element": "Al", "height_ang": 2.24, "stacking": "cubic", "neighbours_ang": "4 Sb at 2.675", "bader_charge_e": 1.84}, {"element": "Sb", "height_ang": 4.91, "stacking": "cubic", "neighbours_ang": "4 Al at 2.675", "bader_charge_e": -1.84}]}, "perfect_crystal_r2SCAN": {"space_group": "F-43m (216)", "unstrained_cell_to_which_the_indices_refer": {"a_ang": 6.178, "b_ang": 6.178, "c_ang": 6.178, "alpha": 90.0, "beta": 90.0, "gamma": 90.0}, "bulk_modulus_at_fixed_shape_and_sites_GPa": 56, "unstrained_gap_eV": 1.5, "atoms": [{"element": "Sb", "neighbours_ang": "4 Al at 2.675", "bader_charge_e": -1.84}, {"element": "Al", "neighbours_ang": "4 Sb at 2.675", "bader_charge_e": 1.84}]}, "structure_r2SCAN": {"space_group": "P6_3mc (186)", "cell_ang": [[4.368, 0.0, 0.0], [2.184, 3.783, 0.0], [0.0, 0.0, 71.364]], "atoms_ang": ["Al 0.000 0.000 -0.014", "Sb 0.000 0.000 2.662", "Al 4.368 2.522 3.553", "Sb 4.368 2.522 6.228", "Al 2.184 1.261 7.120", "Sb 2.184 1.261 9.795", "Al 0.000 0.000 10.686", "Sb 0.000 0.000 13.361", "Al 4.368 2.522 14.253", "Sb 4.368 2.522 16.927", "Al 2.184 1.261 17.824", "Sb 2.184 1.261 20.511", "Al 4.368 2.522 21.404", "Sb 4.368 2.522 24.078", "Al 0.000 0.000 24.969", "Sb 0.000 0.000 27.644", "Al 2.184 1.261 28.535", "Sb 2.184 1.261 31.210", "Al 4.368 2.522 32.102", "Sb 4.368 2.522 34.777", "Al 0.000 0.000 35.668", "Sb 0.000 0.000 38.344", "Al 2.184 1.261 39.235", "Sb 2.184 1.261 41.910", "Al 4.368 2.522 42.801", "Sb 4.368 2.522 45.477", "Al 0.000 0.000 46.368", "Sb 0.000 0.000 49.043", "Al 2.184 1.261 49.934", "Sb 2.184 1.261 52.608", "Al 4.368 2.522 53.506", "Sb 4.368 2.522 56.193", "Al 2.184 1.261 57.086", "Sb 2.184 1.261 59.760", "Al 0.000 0.000 60.651", "Sb 0.000 0.000 63.326", "Al 4.368 2.522 64.217", "Sb 4.368 2.522 66.892", "Al 2.184 1.261 67.784", "Sb 2.184 1.261 70.459"]}, "run_times": ["r²SCAN relaxation of the perfect crystal, in the DFT code (2 atoms): 8 s on 8 vCPUs (AMD EPYC).", "r²SCAN relaxation of a fault, with single points of it and of the perfect crystal, in the DFT code (40 atoms): 443 s on 16 vCPUs (Intel Xeon).", "HSE06 single points on r²SCAN's structures, in the DFT code (40 atoms): 957 s on 16 vCPUs (Intel Xeon).", "PBEsol search for the perfect crystal's volume, in the DFT code (2 atoms): 4 s on 8 vCPUs (AMD EPYC).", "PBEsol single points on r²SCAN's structures, in the DFT code (40 atoms): 257 s on 16 vCPUs (Intel Xeon).", "LDA search for the perfect crystal's volume, in the DFT code (2 atoms): 4 s on 8 vCPUs (AMD EPYC).", "LDA single points on r²SCAN's structures, in the DFT code (40 atoms): 79 s on 16 vCPUs (Intel Xeon 6975P-C).", "TASK single points on r²SCAN's structures, in the DFT code (40 atoms): 615 s on 16 vCPUs (Intel Xeon).", "r²SCAN single points with the RPA's energy, on short unrelaxed cells, in the DFT code (20 atoms): 84 s on one H100."]}